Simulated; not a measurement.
{"formula": "C12H12N2O5", "space_group": "P-1", "property": "electric field gradients and quadrupole couplings", "method": {"name": "r²SCAN+rVV10", "program": "dft", "known_error": "In our tests on 74 crystals, 83 quadrupole couplings of various elements lay typically 10% from the measured ones, and within 25% four times in five, though small ones can be far off."}, "notes": ["The gradients are for atoms at rest. Vzz is the tensor's principal value of largest size. A coupling is the size of eQVzz/h, for the isotope's tabulated quadrupole moment Q (Stone, IAEA, INDC(NDS)-0833, 2021). A site's number counts its element's sites in the structure's order.", "Our tests had no ²H, and no ¹⁴N in a molecule. Where water or a CH₃, NH₃ or NH₄ group turns, a measured coupling is an average, and can be far smaller.", "The remaining notes are on the crystal's structure and ground state.", "In a crystal of molecules, the gap in r²SCAN+rVV10 was typically 35 to 45% narrower than by G₀W₀ in our tests."], "caution": "Some of these results are doubtful; see the notes after them.", "values": {"sites": {"C1": {"Vzz_1e21_V_per_m2": 5.31, "asymmetry": 0.07}, "C2": {"Vzz_1e21_V_per_m2": 2.38, "asymmetry": 0.21}, "C3": {"Vzz_1e21_V_per_m2": -3.5, "asymmetry": 0.17}, "C4": {"Vzz_1e21_V_per_m2": -3.14, "asymmetry": 0.31}, "C5": {"Vzz_1e21_V_per_m2": 3.37, "asymmetry": 0.22}, "C6": {"Vzz_1e21_V_per_m2": 2.71, "asymmetry": 0.85}, "C7": {"Vzz_1e21_V_per_m2": 2.35, "asymmetry": 0.49}, "C8": {"Vzz_1e21_V_per_m2": 1.95, "asymmetry": 0.25}, "C9": {"Vzz_1e21_V_per_m2": 3.23, "asymmetry": 0.24}, "C10": {"Vzz_1e21_V_per_m2": -3.68, "asymmetry": 0.5}, "C11": {"Vzz_1e21_V_per_m2": 2.29, "asymmetry": 0.24}, "C12": {"Vzz_1e21_V_per_m2": -2.9, "asymmetry": 0.3}, "H1": {"Vzz_1e21_V_per_m2": 2.81, "asymmetry": 0.09, "isotope": "2H", "quadrupole_coupling_size_MHz": 0.194, "highest_NQR_line_MHz": 0.15}, "H2": {"Vzz_1e21_V_per_m2": 2.69, "asymmetry": 0.09, "isotope": "2H", "quadrupole_coupling_size_MHz": 0.186, "highest_NQR_line_MHz": 0.143}, "H3": {"Vzz_1e21_V_per_m2": 2.72, "asymmetry": 0.07, "isotope": "2H", "quadrupole_coupling_size_MHz": 0.188, "highest_NQR_line_MHz": 0.144}, "H4": {"Vzz_1e21_V_per_m2": 2.72, "asymmetry": 0.08, "isotope": "2H", "quadrupole_coupling_size_MHz": 0.188, "highest_NQR_line_MHz": 0.145}, "H5": {"Vzz_1e21_V_per_m2": 2.58, "asymmetry": 0.09, "isotope": "2H", "quadrupole_coupling_size_MHz": 0.178, "highest_NQR_line_MHz": 0.138}, "H6": {"Vzz_1e21_V_per_m2": 2.84, "asymmetry": 0.04, "isotope": "2H", "quadrupole_coupling_size_MHz": 0.196, "highest_NQR_line_MHz": 0.149}, "H7": {"Vzz_1e21_V_per_m2": 2.87, "asymmetry": 0.08, "isotope": "2H", "quadrupole_coupling_size_MHz": 0.198, "highest_NQR_line_MHz": 0.153}, "H8": {"Vzz_1e21_V_per_m2": 2.89, "asymmetry": 0.03, "isotope": "2H", "quadrupole_coupling_size_MHz": 0.2, "highest_NQR_line_MHz": 0.151}, "H9": {"Vzz_1e21_V_per_m2": 2.7, "asymmetry": 0.08, "isotope": "2H", "quadrupole_coupling_size_MHz": 0.186, "highest_NQR_line_MHz": 0.144}, "H10": {"Vzz_1e21_V_per_m2": 2.77, "asymmetry": 0.08, "isotope": "2H", "quadrupole_coupling_size_MHz": 0.191, "highest_NQR_line_MHz": 0.147}, "H11": {"Vzz_1e21_V_per_m2": 2.76, "asymmetry": 0.08, "isotope": "2H", "quadrupole_coupling_size_MHz": 0.191, "highest_NQR_line_MHz": 0.147}, "H12": {"Vzz_1e21_V_per_m2": 1.82, "asymmetry": 0.16, "isotope": "2H", "quadrupole_coupling_size_MHz": 0.126, "highest_NQR_line_MHz": 0.099}, "O1": {"Vzz_1e21_V_per_m2": 16.6, "asymmetry": 0.62, "isotope": "17O", "quadrupole_coupling_size_MHz": 10.3, "highest_NQR_line_MHz": 2.9}, "O2": {"Vzz_1e21_V_per_m2": -21.5, "asymmetry": 0.79, "isotope": "17O", "quadrupole_coupling_size_MHz": 13.3, "highest_NQR_line_MHz": 3.64}, "O3": {"Vzz_1e21_V_per_m2": -22.0, "asymmetry": 0.72, "isotope": "17O", "quadrupole_coupling_size_MHz": 13.6, "highest_NQR_line_MHz": 3.76}, "O4": {"Vzz_1e21_V_per_m2": 27.3, "asymmetry": 0.34, "isotope": "17O", "quadrupole_coupling_size_MHz": 16.9, "highest_NQR_line_MHz": 4.96}, "O5": {"Vzz_1e21_V_per_m2": 13.8, "asymmetry": 0.31, "isotope": "17O", "quadrupole_coupling_size_MHz": 8.53, "highest_NQR_line_MHz": 2.51}, "N1": {"Vzz_1e21_V_per_m2": -2.42, "asymmetry": 0.21, "Vzz_axis": "at 60° to its shortest bond (to O)", "isotope": "14N", "quadrupole_coupling_size_MHz": 1.2, "highest_NQR_line_MHz": 0.961}, "N2": {"Vzz_1e21_V_per_m2": 4.68, "asymmetry": 0.56, "Vzz_axis": "towards a neighbouring O", "isotope": "14N", "quadrupole_coupling_size_MHz": 2.32, "highest_NQR_line_MHz": 2.06}}}, "structure": {"cell": {"a": 6.564, "b": 6.485, "c": 14.339, "alpha": 86.52, "beta": 81.58, "gamma": 70.55}, "sites": [["C", "2i", 0.0431, 0.2435, 0.3264], ["C", "2i", 0.0472, 0.2198, 0.5812], ["C", "2i", 0.11, 0.2453, 0.4849], ["C", "2i", 0.1891, 0.2091, 0.6442], ["C", "2i", 0.2401, 0.5592, 0.9759], ["C", "2i", 0.241, 0.7589, 0.0064], ["C", "2i", 0.3162, 0.2625, 0.4559], ["C", "2i", 0.32, 0.4988, 0.8836], ["C", "2i", 0.3217, 0.8987, 0.9457], ["C", "2i", 0.4042, 0.6367, 0.822], ["C", "2i", 0.4034, 0.8379, 0.8538], ["C", "2i", 0.4506, 0.2546, 0.5222], ["H", "2i", 0.0918, 0.7648, 0.7071], ["H", "2i", 0.0847, 0.389, 0.3021], ["H", "2i", 0.1123, 0.7921, 0.3925], ["H", "2i", 0.1498, 0.1894, 0.7194], ["H", "2i", 0.1843, 0.0969, 0.3111], ["H", "2i", 0.1801, 0.4533, 0.0255], ["H", "2i", 0.3203, 0.3451, 0.8577], ["H", "2i", 0.3203, 0.0519, 0.9722], ["H", "2i", 0.3751, 0.2828, 0.3826], ["H", "2i", 0.3873, 0.7345, 0.4957], ["H", "2i", 0.47, 0.9416, 0.8053], ["H", "2i", 0.4928, 0.4307, 0.7151], ["O", "2i", 0.0337, 0.746, 0.5737], ["O", "2i", 0.0904, 0.6944, 0.1555], ["O", "2i", 0.1736, 0.9919, 0.1303], ["O", "2i", 0.4764, 0.7872, 0.3229], ["O", "2i", 0.4849, 0.5852, 0.7328], ["N", "2i", 0.1637, 0.8193, 0.1032], ["N", "2i", 0.388, 0.2276, 0.6148]], "relaxed_in": "r²SCAN+rVV10", "starting_structure": "a measured one from the Crystallography Open Database"}, "ground_state": {"method": "r²SCAN+rVV10", "program": "dft", "energy_above_hull_meV_per_atom": 384, "magnetic_order": "none"}, "notes_on_the_results": {"notes": ["By Löwdin's projections, N1's p orbital along the axis of Vzz holds 1.13 electrons, and the two across it 1.06 each on average; N2's p orbital along the axis of Vzz holds 1.03 electrons, and the two across it 1.28 each on average. These counts move charge from anions to cations, so they compare only between sites with like neighbours, and to about 0.03 electron. In our tests such counts followed large changes of a gradient, but not always those of about 10%.", "Where the asymmetry is near 1, Vzz's sign and axis say little.", "The remaining notes are on the crystal's structure and ground state.", "Its volume ends 6% smaller than in the measured structure from which it began. The calculation leaves out thermal and zero-point expansion."]}, "run_times": {"this_property": ["r²SCAN+rVV10 single point with electric field gradients (62 atoms, 72 k-points): 33 s on 16 vCPUs (Intel Xeon).", "r²SCAN+rVV10 single point (62 atoms, 72 k-points): 21 s on 16 vCPUs (AMD EPYC).", "Together these used 14 vCPU-minutes."]}}